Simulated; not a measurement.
{"formula": "Ca2YSe3", "space_group": "P-3m1", "property": "orbital make-up of the electronic states", "method": {"name": "r²SCAN+rVV10, with Löwdin's projections of the states", "program": "our DFT code", "known_error": "In our tests on 61 crystals, our DFT code and VASP agreed within 0.05 eV on a centre and 1 point on a share nine times in ten, but another choice of orbitals often changes a share by 10 to 60% of itself, and typically moves a centre by 0.1 eV, or by 0.3 for an early metal's d and 0.7 for a metal's p."}, "notes": ["Our DFT code projects the states on free atoms' orbitals, made orthogonal by Löwdin's method, and our own script averages over energy, so counts and shares are approximate.", "A shell's centre is the mean energy of the middle 80% of its filled states, over all its element's atoms, and its marks are the means around their 10% and 90% points. Its count includes its share of the bonds, so a formally empty shell has one too.", "Energies are from the Fermi level, and states are counted down to −17 eV. A shell may have gaps between its marks, so its centre is a mean and needn't be a level. Weight in a distant band can pull a mark far out, and the centre too.", "Densities of states are of both spins, and are converged to about 5%, except beside narrow peaks and in dips. Those at the Fermi level are averaged over about 0.1 eV, so beside a steep edge they take in its tail.", "The rest of the states lies in shells that aren't named, such as most elements' outer s, or in no orbital, as between the atoms. Most metals' empty p shells aren't projected on, so their neighbours' counts and shares take in part of that weight.", "The empty d shell of Ca is projected on for the shares, and not for the counts.", "The d shells of Ca and Y are wide enough to take in part of the neighbours' states, so their weight in the filled states and at the Fermi level can be too high.", "These states are calculated without spin–orbit coupling, which would split Se 4p."], "structure": {"cell": {"a": 4.108, "c": 10.186}, "sites": [["Ca", "2d", "1/3", "2/3", 0.3328], ["Y", "1a", 0, 0, 0], ["Se", "1b", 0, 0, 0.5], ["Se", "2d", "1/3", "2/3", 0.8367]], "relaxed_in": "r²SCAN+rVV10", "starting_structure": "a calculated one from the Open Quantum Materials Database"}, "values": {"filled_shells": {"Y 4d": {"electrons_per_atom": 2.1, "centre_eV": null, "lower_mark_eV": null, "upper_mark_eV": -0.2}, "Se 4p": {"electrons_per_atom": 5.1, "centre_eV": -4.59, "lower_mark_eV": -5.8, "upper_mark_eV": -3.6}}, "states_at_the_fermi_level_per_eV_per_atom": 0.23, "mean_states_per_eV_per_atom_in_ranges_from_the_fermi_level": {"−1.5 to 0 eV": 0.11, "−0.3 to 0 eV": 0.22, "0 to 0.3 eV": 0.28, "0 to 1.5 eV": 0.42}, "shares_at_the_fermi_level_percent": {"Y 4d": 62, "Ca 3d": 23, "Se 4p": 9, "the rest": 6}, "states_at_the_fermi_level_per_eV_per_atom_of_its_element": {"Ca 3d": 0.16, "Y 4d": 0.84, "Se 4p": 0.039}}, "ground_state": {"method": "r²SCAN+rVV10", "program": "our DFT code", "energy_above_hull_meV_per_atom": 10, "magnetic_order": "none"}, "notes_on_the_results": {"notes": ["Part of Y 4d lies far down, among the s bands, which pull its lower mark down to −11.2 eV, and can pull its centre too, which comes out at −3.98 eV, so neither is given as a value.", "Within 1.5 eV of the Fermi level the density of states, per eV and atom and averaged over about 0.1 eV, is highest (0.66) at the upper end of that range. Unaveraged, it is under 0.002, as in a gap or a very light band, from about −2.83 to −1.03 eV."]}, "run_times": {"this_property": ["Our DFT code, r²SCAN+rVV10 single point with density of states, 2 runs (6 atoms, 400 k-points, 2,268-point k-mesh for the density of states): 13 to 14 s each on 16 vCPUs (AMD EPYC).", "Of these, the runs added for the analysis of the shells (methods run: r²SCAN+rVV10) used 3.7 vCPU-minutes.", "Of these, the runs added for the analysis of the Fermi level (methods run: r²SCAN+rVV10) used 3.5 vCPU-minutes.", "A calculation may also rest on runs that weren't added for it."]}}